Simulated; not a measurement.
{"formula": "CsC2O2", "space_group": "C2/m", "property": "band gap under pressure", "method": {"name": "r²SCAN, from cells of slightly less and more volume with the shape and atoms relaxed, at 0 K", "program": "dft", "known_error": "In our tests of r²SCAN on nine mostly stiff crystals without moments, the gap's dE/d ln V was on average 1.0 eV from the measured one and its dE/dP 7 meV per GPa, though a soft crystal's error per GPa can be many times that."}, "notes": ["The remaining notes are on the crystal's structure and ground state.", "The gap in r²SCAN is typically 20 to 30% too narrow, by our tests."], "caution": "Some of these results are doubtful; see the notes after them.", "structure": {"cell": {"a": 11.116, "b": 7.018, "c": 4.836, "beta": 92.25}, "sites": [["Cs", "4i", 0.154, 0, 0.2977], ["C", "8j", 0.0476, 0.3948, 0.8975], ["O", "8j", 0.1045, 0.2672, 0.7779]], "relaxed_in": "r²SCAN", "starting_structure": "a calculated one from the Materials Project"}, "values": {"gap_slope_with_pressure_meV_per_GPa": -50.0, "gap_slope_with_log_volume_eV": 0.76, "least_direct_gap_slope_with_log_volume_eV": 0.23, "hydrostatic_bulk_modulus_GPa": 15.1}, "ground_state": {"method": "r²SCAN", "program": "dft", "energy_above_hull_meV_per_atom": 239, "band_gap_eV": 3.06, "magnetic_order": "none"}, "notes_on_the_results": {"notes": ["With 2% less and more volume (steps of 0.02 in ln V), and the shape and atoms relaxed, the pressure changes by +0.31 and −0.29 GPa, which is a bulk modulus of 15.1 GPa. Each 1% of volume changes a by 0.55%, b by 0.05% and c by 0.36%, and the angles too.", "The r²SCAN gap changes by −16 meV when squeezed and by +14 meV when stretched, so dE/d ln V is 0.76 eV and dE/dP is −50.0 meV per GPa.", "The least direct gap changes by −5 meV when squeezed and by +4 meV when stretched, so its dE/d ln V is 0.23 eV and its dE/dP is −15.1 meV per GPa.", "A slope of under 1 eV in the volume is within the method's error, so even its sign is unsure."]}, "run_times": {"this_property": ["r²SCAN relaxation in a fixed cell, 9 runs (10 atoms, 243 k-points): from 7 s (2 steps) to 11 s (4 steps) on 16 vCPUs (AMD EPYC), summing to 81 s.", "r²SCAN single point with band energies, 3 runs (10 atoms): from 11 s (50 k-points, bands at 53 k-points) to 12 s (48 k-points, bands at 61 k-points) on 4 vCPUs (AMD EPYC), summing to 35 s.", "Together these used 24 vCPU-minutes."]}}